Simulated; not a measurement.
{"formula": "Ag2Al2TeS3", "space_group": "C2", "property": "point defect", "of": {"defect": "S vacancy", "site": ["S", "4c", 0.2496, 0.2874, 0.6989]}, "method": {"name": "r²SCAN supercell at one k-point, searched from several starting structures in PBEsol, corrected for its size, and set against HSE06's band edges", "program": "VASP 6.6.1, with our DFT code for the band edges and the permittivity, and pydefect 0.10.1 for the correction", "known_error": "Seven anion vacancies' levels were 0.6 eV from measured ones on average; formation energies were 0.5 eV off for Schottky and Frenkel pairs, nearly all in halides, and a like calculation of neutral oxygen vacancies was 0.8 eV off."}, "notes": ["The remaining notes are on the crystal's structure and ground state.", "r²SCAN puts Cu's and Ag's filled d levels too high, so such a compound's gap is typically 0.6 to 1.1 eV too narrow, and can close."], "caution": "Some of these results are doubtful; see the notes after them.", "values": {"host_band_gap_eV": 2.6, "stable_charges": [2, 0, -1], "transition_levels": [{"charges": "+2/0", "above_valence_band_eV": 0.82, "below_conduction_band_eV": 1.78}, {"charges": "0/-1", "above_valence_band_eV": 2.29, "below_conduction_band_eV": 0.3}], "formation_energy_with_fermi_level_at_valence_band_top_eV": {"+2": -0.03, "+1": 1.69, "0": 1.61, "-1": 3.9, "-2": 6.78}, "formation_energy_with_fermi_level_in_mid_gap_eV": 1.61, "growth_for_these_energies": {"favours_the_defect": "most", "chemical_potentials_from_elements_at_0_K_eV": {"S": -1.32}, "in_equilibrium_with": ["the phases into which the crystal would decompose, in its place", "elemental Ag", "solid Ag₂Te from our own calculations", "solid Al₂S₃ from the Materials Project", "solid AgAlTe₂ from the Materials Project"]}, "opposite_growth": {"chemical_potentials_from_elements_at_0_K_eV": {"S": -0.77}, "in_equilibrium_with": ["the phases into which the crystal would decompose, in its place", "elemental Te", "solid Ag₂Te from our own calculations", "solid Al₂S₃ from the Materials Project", "solid AgAlS₂ from the Materials Project"], "adds_to_formation_energy_eV": 0.54}, "unpaired_electrons": {"+2": 0, "0": 0, "-1": 1}, "capture_of_a_carrier": {"charge_before": -1, "captures": "hole", "zero_phonon_line_eV": 2.29, "relaxation_energy_eV": 0.3, "mean_phonon_energy_meV": 28, "huang_rhys_factor": 10.8, "classical_barrier_to_nonradiative_capture_eV": 3.31, "emission_peak_if_radiative_eV": 1.99, "emission_width_at_300_K_eV": 0.31}}, "structure": {"cell": {"a": 12.043, "b": 5.796, "c": 6.028, "beta": 117.45}, "sites": [["Ag", "4c", 0.1412, 0, 0.8708], ["Al", "4c", 0.1313, 0.544, 0.3967], ["Te", "2a", 0, 0.3008, 0], ["S", "2b", 0, 0.7446, 0.5], ["S", "4c", 0.2496, 0.2874, 0.6989]], "relaxed_in": "r²SCAN", "starting_structure": "a calculated one from the Open Quantum Materials Database"}, "ground_state": {"method": "r²SCAN", "program": "our DFT code", "energy_above_hull_meV_per_atom": 49, "magnetic_order": "none"}, "notes_on_the_results": {"notes": ["Charges from +2 to −4 were calculated, in a supercell of 48 atoms whose images lie 10.7 Å apart. There, at one mean-value k-point, away from Γ, VASP relaxed 23 defect structures with PBEsol, and then, with r²SCAN, the best at each charge that the defect held. A relaxation stops, often at its first step in the second functional, once it is predicted to gain under 4 meV more in the first or 8 meV in the second, and that gain is counted. One that runs out of steps may have up to 50 meV left. The size correction (after Kumagai and Oba) uses a static permittivity of 8.0 to 8.7 by axis. Of two sites it is on the one that is lowest at a charge of +2, by 0.40 eV in PBEsol. Its other charges were started only there, and on another site its levels may differ.", "Aligned by the mean electrostatic potential, HSE06's valence-band top lies 0.45 eV below r²SCAN's, and its conduction-band bottom 0.09 eV above r²SCAN's, whose gap is 2.06 eV with the supercell's settings. These values leave out spin–orbit coupling, which narrows the ground state's gap by 0.05 eV. Unless it is said below, a deep level stays put while those edges move, so its depth changes by that edge's shift.", "The level (+2/0) takes more than one electron at once (negative U), and there the charge +1 lies 0.90 eV higher.", "At a charge of +2, one Al atom nearby moves 1.1 Å away from the site, and then has 2 S at 2.22 Å and 1 Te at 2.53 Å, while one other Al atom moves 1.0 Å away from the site. At a charge of 0, one Ag atom nearby moves 1.6 Å towards the site, and then has 1 Ag at 2.65 Å, 2 Al at 2.74 Å and 1 Te at 2.76 Å, while one other Ag atom moves 1.4 Å towards the site. At a charge of −1, with one unpaired electron and 72% of the atoms' spin on two Al, two Ag, one Te and one S, one Ag atom nearby moves 1.7 Å towards the site, and then has 1 Ag at 2.63 Å, 2 Al at 2.64 to 2.67 Å and 1 Te at 2.77 Å, while one other Ag atom moves 1.5 Å towards the site.", "These energies put the crystal 49 meV per atom above its competing phases of other formulas, so it is taken as level with them, which narrows the chemical potentials' range or fixes them.", "At a charge of −1 the defect can capture a hole from the valence-band top, which frees 2.29 eV. The atoms then move, by 5.3 amu^½ Å in mass-weighted distance, and give 0.30 eV to phonons, so the emission peaks at 1.99 eV. Of that relaxation, 0.09 eV is the correction for the cell's size, mostly for the ions' polarisation beyond it. The motion and its forces are only those within the cell. By the forces that set off that motion, the phonons' mean energy is 28 meV, and so the Huang–Rhys factor is 11. That makes the band 0.21 eV wide at half its height in the cold, and 0.31 eV at 300 K. The two states' parabolas cross 3.3 eV up, which is the classical barrier to capture without light. Any error in HSE06's gap passes into these energies. Stiff modes rule the phonons' mean energy, so the Huang–Rhys factor is a lower bound. In our tests in GaN, this method's emission peaks were 0.15 to 0.9 eV too low.", "With the Fermi level at the valence-band top, the formation energy is 10.20 eV at a charge of −3 and 13.90 eV at −4. By these runs those charges are never stable, and in a larger cell the defect may not keep them.", "With the Fermi level less than 0.01 eV above the valence-band top its energy is below zero, so it would form until it had pushed the Fermi level back.", "Only the nearest neighbours are listed, so longer bonds may be left out. HSE06 often makes so wide a gap too narrow, by a few tenths of an eV or, in the widest, by over 2 eV, so levels may lie further from one edge or both than is given, and one just inside the true gap may be missed. The edges' error also passes into the formation energies of charged states, and of those with a shallow or localised carrier."]}, "run_times": {"this_property": ["Our DFT code, r²SCAN single point (8 atoms, 60 k-points): 9 s on 4 vCPUs (AMD EPYC).", "Our DFT code, HSE06 single point with band energies (8 atoms, 60 k-points, bands at 3 k-points): 64 s on 16 vCPUs (AMD EPYC).", "Our DFT code, r²SCAN single point with band energies (8 atoms, 5×5×5 k-mesh, bands at 4 k-points): 18 s on 4 vCPUs (AMD EPYC).", "Our DFT code, r²SCAN DFPT Γ-point phonons, permittivity and Born charges with their ground state (8 atoms, 96 k-points, further k-points of its own for the field's response): 30 s on 16 vCPUs (AMD EPYC).", "pydefect, finite-size charge corrections, 27 runs: 2 to 3 s each on 4 vCPUs (AMD EPYC), summing to 66 s.", "Its runs, timed or not, include those on the perfect crystal, and any on an element, but not those behind its hull of competing phases."]}}